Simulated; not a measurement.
{"formula": "Cd2ZnSnF8", "space_group": "Cmmm", "property": "spin–orbit splittings at the band edges", "method": {"name": "r²SCAN with spin–orbit coupling", "program": "dft", "known_error": "In our tests on 11 semiconductors with no atom heavier than tellurium, r²SCAN's split-off energies were typically 5% under the measured ones (in Carrier and Wei, arXiv:cond-mat/0403409), while its gaps are usually too narrow, and its spin splittings have had only one test against measurement (Sakano et al., arXiv:1205.3005)."}, "notes": ["The bands, and so the gap, were made self-consistent with spin–orbit coupling, with no atom moved.", "The crystal has an inversion, which with time reversal keeps every level twofold, so no band's spins are split.", "Coordinates of k are in the reciprocal axes of the conventional cell.", "The remaining notes are on the crystal's structure and ground state.", "The gap of a halide in r²SCAN is typically 25 to 35% too narrow, by our tests."], "values": {"r²SCAN_gap_without_the_coupling_eV": 2.97, "r²SCAN_gap_with_the_coupling_eV": 2.96, "valence_top_at": "near k = (0.06, 0.62, 0.5)", "conduction_bottom_at": "zone-boundary point k = (0.5, 0.5, 0)", "valence_spin_splitting_meV": 0, "valence_spin_splitting_coefficient_α_eV_Å": 0, "conduction_spin_splitting_meV": 0, "conduction_spin_splitting_coefficient_α_eV_Å": 0}, "structure": {"cell": {"a": 7.129, "b": 7.2, "c": 7.002}, "sites": [["Cd", "4k", 0, 0, 0.2358], ["Zn", "2b", 0.5, 0, 0], ["Sn", "2c", 0.5, 0, 0.5], ["F", "4i", 0, 0.2125, 0], ["F", "4j", 0, 0.1809, 0.5], ["F", "8o", 0.3107, 0, 0.2178]], "relaxed_in": "r²SCAN", "starting_structure": "a calculated one from the Alexandria database"}, "ground_state": {"method": "r²SCAN", "program": "dft", "energy_above_hull_meV_per_atom": 74, "magnetic_order": "none"}, "notes_on_the_results": {"notes": ["Without the coupling, neither edge is a threefold level that lies clear of the other bands, so no split-off energy is given.", "The remaining notes are on the crystal's structure and ground state.", "The crystal's relaxation began in space group P2/m with 12 atoms in the primitive cell, and ended within 0.03 Å of the higher symmetry of space group Cmmm."]}, "run_times": {"this_property": ["r²SCAN+SOC single point with band energies (12 atoms, 60 k-points, with a search for the band edges over many further k-points): 17 s on 16 vCPUs (Intel Xeon)."]}}